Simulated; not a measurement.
{"formula": "SrCuS2", "space_group": "P4/nmm", "property": "electric field gradients and quadrupole couplings", "method": {"name": "r²SCAN", "program": "dft", "known_error": "In our tests on 74 crystals, 83 quadrupole couplings of various elements lay typically 10% from the measured ones, and within 25% four times in five, though small ones can be far off."}, "notes": ["The gradients are for atoms at rest. Vzz is the tensor's principal value of largest size. A coupling is the size of eQVzz/h, for the isotope's tabulated quadrupole moment Q (Stone, IAEA, INDC(NDS)-0833, 2021). A site's number counts its element's sites in the structure's order."], "caution": "Some of these results are doubtful; see the notes after them.", "structure": {"origin_choice": 2, "cell": {"a": 4.329, "c": 9.03}, "sites": [["Sr", "2c", 0.25, 0.25, 0.3179], ["Cu", "2c", 0.25, 0.25, 0.9026], ["S", "2a", 0.75, 0.25, 0], ["S", "2c", 0.25, 0.25, 0.6452]], "relaxed_in": "r²SCAN", "starting_structure": "a guess, made by putting other elements into another crystal's structure, and relaxing or resizing it with learned potentials"}, "values": {"sites": {"Sr": {"Vzz_1e21_V_per_m2": 3.7, "asymmetry": 0.0, "isotope": "87Sr", "quadrupole_coupling_size_MHz": 27.3, "highest_NQR_line_MHz": 4.55}, "Cu": {"Vzz_1e21_V_per_m2": -7.34, "asymmetry": 0.0, "Vzz_axis": "along c (towards a neighbouring S)", "isotope": "63Cu", "quadrupole_coupling_size_MHz": 39.1, "highest_NQR_line_MHz": 19.5}, "S1": {"Vzz_1e21_V_per_m2": -9.12, "asymmetry": 0.0, "isotope": "33S", "quadrupole_coupling_size_MHz": 15.3, "highest_NQR_line_MHz": 7.65}, "S2": {"Vzz_1e21_V_per_m2": 3.39, "asymmetry": 0.0, "isotope": "33S", "quadrupole_coupling_size_MHz": 5.68, "highest_NQR_line_MHz": 2.84}}}, "ground_state": {"method": "r²SCAN", "program": "dft", "energy_above_hull_meV_per_atom": 77, "magnetic_order": "none"}, "notes_on_the_results": {"notes": ["By Löwdin's projections, Cu's d orbitals hold 9.62 electrons, and dxy + dx²−y² − (dxz + dyz)/2 − dz² is −0.14, with z along the axis of Vzz. These counts move charge from anions to cations, so they compare only between sites with like neighbours, and to about 0.03 electron. A positive imbalance makes Vzz more positive, but uneven p orbitals, which aren't counted, often outweigh it.", "At Sr, S1 and S2, a coarser mesh of k-points may change the gradient by up to a quarter, or by 0.04 × 10²¹ V/m² where it is small."]}, "run_times": {"this_property": ["r²SCAN single point with electric field gradients (8 atoms, 2,352 k-points): 17 s on 16 vCPUs (Intel Xeon).", "r²SCAN single point with electric field gradients (8 atoms, 1,152 k-points): 40 s on 4 vCPUs (Intel Xeon).", "r²SCAN single point (8 atoms, 512 k-points): 22 s on 4 vCPUs (Intel Xeon).", "Together these used 8.7 vCPU-minutes."]}}